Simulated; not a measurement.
{"formula": "Ca2MnPuO6", "space_group": "R-3", "property": "magnetic ordering temperature, exchange couplings and magnons", "method": {"name": "r²SCAN+U (U = 1.7 eV on Mn and 1 eV on Pu) fit to collinear orders' energies, with a classical Monte Carlo", "program": "The DFT code and UppASD 6.0.2", "known_error": "On oxides and fluorides with a U it was mostly too low, and came within a quarter of the measured ordering temperature for 7 of 9 in our first test but only 1 of 11 in a second, where it gave 0.1 to 2 times the measured one, and it was far too high for a ferromagnetic iodide."}, "notes": ["The couplings are from the energies of collinear orders, with the relaxed crystal held. 15 runs were made, in cells of up to 20 atoms. The k-meshes have 32 to 64 points.", "The Curie–Weiss temperature is much rougher than an ordering temperature, and can have the wrong sign where couplings compete.", "With a U the couplings and magnons may still be too strong. Classical spins order too low, which can hide that in the temperature.", "The remaining notes are on the crystal's structure and ground state.", "In our tests on oxides, the gap in r²SCAN with a U missed measured ones by 0.5 eV on average, and was about as often too wide as too narrow.", "With spin–orbit coupling a gap in r²SCAN+U is usually too narrow, so it needn't be nearer the real one than the gap without.", "r²SCAN+U can choose the wrong magnetic order, or give one to a crystal that really has none."], "caution": "Some of these results are doubtful; see the notes after them.", "structure": {"cell": {"a": 5.69, "c": 13.5}, "sites": [["Ca", "6c", 0, 0, 0.2329], ["Mn", "3a", 0, 0, 0], ["Pu", "3b", 0, 0, 0.5], ["O", "18f", 0.033, 0.4239, 0.7491]], "relaxed_in": "r²SCAN+U (U = 1.7 eV on Mn and 1 eV on Pu)", "starting_structure": "a calculated one from the Alexandria database"}, "values": {"curie_temperature_K": null}, "ground_state": {"method": "r²SCAN+U", "program": "dft", "energy_above_hull_meV_per_atom": 102, "magnetic_order": "ferromagnetic"}, "notes_on_the_results": {"notes": ["Because of the f moments of Pu, none of the figures below is given as a value.", "They are fitted to E = −Σ J e·e over pairs of unit vectors, so a positive J favours parallel spins. There are 8 couplings, out to 8.0 Å, which take in those of longer bonds. Of the couplings, 2 are too small to tell from none, and taken as none. The fit has no separate term for one bond within that reach, at 6.94 Å, so its coupling is either missing or taken in by others. The fit misses the energies by 0.24 meV per spin, where those energies span 54 meV per spin. The spins are Mn 3.0 and Pu 4.0 μB, by the orders' net moments. Spin–orbit coupling is left out, and the functional describes the f moments of Pu badly, so what follows may be far from the truth.", "The chief couplings in meV, each with the first atom's number of such neighbours: Mn–Pu +8.9 (6 at 3.98 Å); Mn–Mn −1.6 (6 at 5.57 Å), −1.3 (6 at 5.69 Å), +1.2 (6 at 7.96 Å); Pu–Pu +0.20 (6 at 5.57 Å), +0.25 (6 at 7.96 Å).", "All of one atom's couplings add up to: Mn +43.1, Pu +56.2 meV.", "In the model this order is stable against every small turn, so no spiral, canting or other order lies lower.", "In a classical Monte Carlo (UppASD) it orders at 138 K, against 193 K in mean field. The Curie–Weiss temperature is +191 K for these classical spins.", "Magnons, by UppASD's linear spin-wave theory without anisotropy: their band is 62 meV wide, and the stiffness D of ħω = Dq² is 82 meV Å². That is an exchange stiffness A of 1.8 pJ/m.", "With the same couplings, quantum spins that all had one S would have mean-field and Curie–Weiss temperatures (S + 1)/S times as large as these classical ones. But the model's moments differ in size, and if the real spins do too, no such factor holds.", "The remaining notes are on the crystal's structure and ground state.", "The ground state's moments on plutonium are the spins alone, without the orbital moments that spin–orbit coupling brings. The real moments on plutonium, and their order, may be quite different, or they may vanish."]}, "run_times": {"this_property": ["r²SCAN+U single point, 9 runs (20 atoms, spin-polarised): from 19 s (32 k-points) to 1.9 min (36 k-points) on 16 vCPUs, summing to 7.7 min.", "r²SCAN+U single point, 6 runs (spin-polarised): from 35 s (10 atoms, 4×4×4 k-mesh) to 94 s (20 atoms, 32 k-points) on 4 vCPUs (Intel Xeon), summing to 6.8 min.", "UppASD, classical Heisenberg Monte Carlo temperature scan with the model's ground state and spin waves (2 spins and 21 couplings per cell, supercells of some thousands of spins): 23 s on 16 vCPUs (AMD EPYC).", "Together these used 2.6 vCPU-hours."]}}